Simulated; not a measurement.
{"formula": "CsAuBr2Cl", "space_group": "I4/mmm", "property": "orbital make-up of the electronic states", "method": {"name": "r²SCAN+rVV10, with Löwdin's projections of the states", "program": "our DFT code", "known_error": "In our tests on 61 crystals, our DFT code and VASP agreed within 0.05 eV on a centre and 1 point on a share nine times in ten, but another choice of orbitals often changes a share by 10 to 60% of itself, and typically moves a centre by 0.1 eV, or by 0.3 for an early metal's d and 0.7 for a metal's p."}, "notes": ["Our DFT code projects the states on free atoms' orbitals, made orthogonal by Löwdin's method, and our own script averages over energy, so counts and shares are approximate.", "A shell's centre is the mean energy of the middle 80% of its filled states, over all its element's atoms, and its marks are the means around their 10% and 90% points. Its count includes its share of the bonds, so a formally empty shell has one too.", "Energies are from the valence-band top, and states are counted down to −12 eV, or −17 for Cs 5p, Br 4p and Cl 3p. A shell may have gaps between its marks, so its centre is a mean and needn't be a level. Weight in a distant band can pull a mark far out, and the centre too.", "The shares of the highest filled and the lowest empty state are means over any states that are degenerate with them. Those within 0.3 eV can differ, since a flatter band nearby can outweigh that state.", "The rest of the states lies in shells that aren't named, such as most elements' outer s, or in no orbital, as between the atoms. Most metals' empty p shells aren't projected on, so their neighbours' counts and shares take in part of that weight.", "The empty d shell of Cs isn't projected on, so the other atoms' shares take in part of that weight.", "These states are calculated without spin–orbit coupling, which would split Au 5d, Br 4p and Cs 5p."], "caution": "The crystal's structure or ground state is in some doubt; see the notes after the results.", "values": {"filled_shells": {"Cs 5p": {"electrons_per_atom": 6.0, "centre_eV": -7.47, "lower_mark_eV": -7.5, "upper_mark_eV": -7.4}, "Au 5d": {"electrons_per_atom": 9.4, "centre_eV": -3.51, "lower_mark_eV": -5.5, "upper_mark_eV": -1.4}, "Br 4p": {"electrons_per_atom": 5.4, "centre_eV": -2.47, "lower_mark_eV": -5.2, "upper_mark_eV": -1.3}, "Cl 3p": {"electrons_per_atom": 5.6, "centre_eV": -2.65, "lower_mark_eV": -5.0, "upper_mark_eV": -1.2}}, "shares_within_0.3_eV_of_the_valence_band_top_percent": {"Au 5d": 33, "Br 4p": 31, "Cl 3p": 16, "the rest": 19}, "shares_within_0.3_eV_of_the_conduction_band_bottom_percent": {"Br 4p": 58, "Au 5d": 32, "Cl 3p": 5, "the rest": 5}, "shares_of_the_highest_filled_state_percent": {"Au 5d": 34, "Br 4p": 29, "Cl 3p": 19, "the rest": 18}, "shares_of_the_lowest_empty_state_percent": {"Br 4p": 62, "Au 5d": 30, "Cl 3p": 3, "the rest": 5}}, "structure": {"cell": {"a": 7.651, "c": 10.895}, "sites": [["Cs", "4d", 0, 0.5, 0.25], ["Au", "2a", 0, 0, 0], ["Au", "2b", 0, 0, 0.5], ["Br", "8h", 0.23, 0.23, 0], ["Cl", "4e", 0, 0, 0.2873]], "relaxed_in": "r²SCAN+rVV10", "starting_structure": "a calculated one, made by putting other elements into a structure from the Materials Project or the Crystallography Open Database and relaxing it with the learned potential PET-OMat"}, "ground_state": {"method": "r²SCAN+rVV10", "program": "our DFT code", "energy_above_hull_meV_per_atom": 0, "magnetic_order": "none"}, "notes_on_the_results": {"notes": ["The highest energy at which Cs 5p holds most of the states is −7.36 eV, and the next band begins 1.00 eV above that.", "The remaining notes are on the crystal's structure and ground state.", "In r²SCAN+rVV10, a gap as narrow as this crystal's is often half the real one, or less."]}, "run_times": {"this_property": ["Our DFT code, r²SCAN+rVV10 single point with density of states (10 atoms, 6×6×6 k-mesh, 10×10×10 k-mesh for the density of states): 18 s on 16 vCPUs (AMD EPYC)."]}}